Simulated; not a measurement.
{"formula": "Sr2CrSnO6", "space_group": "C2/m", "property": "effective masses", "method": {"name": "r²SCAN+U without spin–orbit coupling or phonons, as the bare bands' conductivity masses, averaged over each edge's carriers at 300 K", "program": "The DFT code and BoltzTraP2 26.3.1", "known_error": "We have no test on magnets, whose masses depend strongly on the functional and the U."}, "notes": ["A carrier's mass is the harmonic mean over directions.", "The distance to the next band is the least at one k-point, among the states within 0.1 eV of the edge.", "A density-of-states mass is that of one band with both spins which would hold as many carriers.", "The moments are held in their order, which a real crystal may have lost at 300 K. Another order, even of nearly the same energy, can halve or double a heavy mass.", "These masses can depend strongly on the U, and with the same U two codes differed by a quarter in one of our tests. Real carriers in such a crystal may hop as small polarons, which are left out.", "Coordinates of k are in the reciprocal axes of the conventional cell.", "The remaining notes are on the crystal's structure and ground state.", "r²SCAN+U can choose the wrong magnetic order, or give one to a crystal that really has none.", "With a U, an order of the d orbitals can distort a crystal far more than it really does."], "caution": "Some of these results are doubtful; see the notes after them.", "values": {"electron_mass_mₑ": 2.3, "electron_masses_by_direction_mₑ": {"along b": 1.3, "at 6° from c": 2.5, "at 6° from the normal to the bc plane": 8.8}, "electron_density_of_states_mass_mₑ": 1.8, "effective_density_of_conduction_states_at_300_K_per_cm3": 5.8e+19, "conduction_bottom_at": "zone-boundary point k = (1, 0, 0)", "distance_to_the_next_conduction_band_of_its_spin_eV": 1.71, "distance_to_the_conduction_bottom_of_the_other_spin_eV": 1.6, "hole_mass_mₑ": 2.9, "hole_masses_by_direction_mₑ": {"at 9° from the normal to the bc plane": 2.5, "along b": 2.5, "at 9° from c": 4.3}, "hole_density_of_states_mass_mₑ": 1.8, "effective_density_of_valence_states_at_300_K_per_cm3": 5.9e+19, "valence_top_at": "zone-boundary point k = (1, 0, 0)", "distance_to_the_next_valence_band_of_its_spin_eV": 0.15, "distance_to_the_valence_top_of_the_other_spin_eV": 0.6}, "structure": {"cell": {"a": 9.666, "b": 5.528, "c": 5.58, "beta": 124.83}, "sites": [["Sr", "4i", 0.2509, 0, 0.7535], ["Cr", "2a", 0, 0, 0], ["Sn", "2d", 0, 0.5, 0.5], ["O", "4i", 0.2466, 0, 0.298], ["O", "8j", 0.0268, 0.241, 0.7879]], "relaxed_in": "r²SCAN+U (U = 1 eV on Cr)", "starting_structure": "a calculated one from the Alexandria database"}, "ground_state": {"method": "r²SCAN+U", "program": "dft", "energy_above_hull_meV_per_atom": 51, "magnetic_order": "ferromagnetic"}, "notes_on_the_results": {"notes": ["The gap of these bands, 0.38 eV, is well under HSE06's, 2.06, but HSE06 can overstate the gaps of such compounds, so either may be the nearer.", "The real crystal may be a metal, without these band edges.", "The remaining notes are on the crystal's structure and ground state.", "The crystal's relaxation began in space group Fm-3m with 10 atoms in the primitive cell, and didn't keep that symmetry.", "In our tests on oxides of tetravalent or pentavalent Cr, so narrow a gap in r²SCAN with a U was typically a quarter of HSE06's. So it may be several times too narrow, though the only one that we could set against measurement was too wide."]}, "run_times": {"this_property": ["r²SCAN+U single point with band energies, 5 runs (10 atoms, 300 k-points, spin-polarised): from 14 s (bands at 121 k-points) to 29 s (bands at 320 k-points) on 16 vCPUs (AMD EPYC), summing to 1.8 min.", "BoltzTraP2, band interpolation and Boltzmann transport (10 atoms, 3 bands, 633 irreducible k-points): 7 s on 4 vCPUs (AMD EPYC).", "Together these used 29 vCPU-minutes."]}}